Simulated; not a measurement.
{"formula": "CrOF3", "space_group": "P4_1", "property": "phonon spectrum", "method": {"name": "harmonic phonons by finite displacements in r²SCAN+U", "program": "The DFT code for the forces and phonopy 4.13 for the interpolation, with our own scripts for the force constants and sums", "known_error": "In our tests of r²SCAN on magnetic insulators, mostly with a U, the highest optical frequency at Γ, without any longitudinal shift, was typically 1% from the measured one and at worst 35% (17 crystals), and the entropy, which lacks the spins' part, up to 22% too low (4)."}, "notes": ["The force constants are from frozen waves at 8 distinct wavevectors, on a superlattice that is at least 14 Å across.", "The LO–TO splitting is from Born charges and ε∞ found by perturbation theory with PBEsol+U, on the crystal as relaxed in PBEsol+U, with a U of 2.8 eV on Cr, so the longitudinal modes and the highest frequency are less sure than the rest.", "The optical frequencies at Γ are without the shift of the longitudinal modes.", "The sums over the modes are given whether or not the crystal survives to each temperature, and leave out anharmonicity, thermal expansion and the spins' part.", "An instability between the calculated wavevectors could be missed, as could a weak one to a uniform strain.", "The Debye temperature is that of a Debye spectrum with the same mean frequency, and can lie far from the usual one, which rests on the sound waves.", "The dispersion's lines are in the reciprocal axes of the conventional cell, and run from Γ up to the wave that doubles the primitive cell. A point with * is interpolated, which is least sure for the lowest branches, and can make a real mode imaginary. At ζ = 0 the longitudinal modes have their shift for that direction.", "The remaining notes are on the crystal's structure and ground state.", "In our tests on five chlorides and bromides, the gap in r²SCAN with a U was up to 1.5 eV too narrow. We have tested no fluoride, whose gap may be several eV too narrow.", "r²SCAN+U can choose the wrong magnetic order, or give one to a crystal that really has none."], "caution": "Some of these results are doubtful; see the notes after them.", "structure": {"cell": {"a": 5.152, "c": 8.871}, "sites": [["Cr", "4a", 0.0713, 0.3883, 0], ["O", "4a", 0.1827, 0.5792, 0.4143], ["F", "4a", 0.0651, 0.8183, 0.6621], ["F", "4a", 0.0771, 0.6489, 0.1241], ["F", "4a", 0.2944, 0.5554, 0.8768]], "relaxed_in": "r²SCAN+U (U = 1 eV on Cr)", "starting_structure": "a calculated one from the Materials Project"}, "values": {"has_imaginary_modes": null, "highest_frequency_cm-1": 1096, "optical_frequencies_at_gamma_cm-1": [21, 65, 89, 97, 97, 107, 108, 136, 136, 147, 147, 150, 177, 181, 188, 192, 192, 212, 215, 233, 233, 267, 267, 268, 278, 291, 291, 295, 317, 338, 346, 346, 346, 351, 360, 360, 366, 376, 393, 393, 409, 450, 502, 502, 525, 583, 617, 617, 617, 698, 706, 732, 732, 1083, 1085, 1088, 1088], "highest_longitudinal_frequency_at_gamma_cm-1": 1096, "frequencies_at_zone_boundary_cm-1": {"Z": [38, 38, 49, 49, 83, 83, 95, 95, 96, 96, 122, 122, 152, 152, 165, 165, 181, 181, 199, 199, 221, 221, 224, 224, 272, 272, 277, 277, 290, 290, 311, 311, 343, 343, 347, 347, 358, 358, 365, 365, 380, 380, 404, 404, 481, 481, 520, 520, 615, 615, 624, 624, 715, 715, 744, 744, 1085, 1085, 1089, 1089], "M": [68, 68, 82, 82, 97, 100, 100, 103, 132, 135, 135, 143, 157, 157, 164, 171, 184, 187, 187, 196, 222, 222, 226, 233, 266, 273, 278, 278, 293, 295, 304, 304, 322, 322, 323, 332, 343, 356, 356, 360, 373, 402, 402, 440, 451, 518, 518, 556, 598, 598, 601, 606, 711, 711, 711, 748, 1084, 1087, 1087, 1095], "X": [71, 82, 88, 90, 98, 98, 106, 106, 113, 116, 129, 131, 140, 150, 156, 156, 172, 179, 192, 201, 210, 210, 234, 236, 263, 272, 273, 279, 292, 296, 309, 313, 323, 329, 343, 346, 351, 358, 359, 362, 373, 385, 408, 424, 451, 501, 521, 542, 584, 605, 621, 640, 702, 706, 726, 746, 1084, 1084, 1089, 1094], "R": [78, 78, 83, 83, 99, 99, 107, 107, 117, 117, 123, 123, 139, 139, 161, 161, 180, 180, 197, 197, 217, 217, 230, 230, 263, 263, 281, 281, 297, 297, 301, 301, 326, 326, 345, 345, 353, 353, 364, 364, 377, 377, 417, 417, 472, 472, 540, 540, 594, 594, 623, 623, 707, 707, 736, 736, 1084, 1084, 1091, 1091], "A": [87, 87, 88, 88, 99, 99, 105, 105, 120, 120, 131, 131, 154, 154, 161, 161, 187, 187, 191, 191, 227, 227, 232, 232, 273, 273, 275, 275, 296, 296, 300, 300, 324, 324, 327, 327, 347, 347, 362, 362, 380, 380, 424, 424, 474, 474, 550, 550, 596, 596, 604, 604, 710, 710, 732, 732, 1085, 1085, 1092, 1092]}, "dispersion_cm-1": {"(ζ, 0, 0)": {"ζ = 0": [0, 0, 0, 21, 65, 89, 97, 97, 107, 108, 136, 139, 147, 150, 152, 177, 181, 188, 192, 196, 212, 215, 233, 236, 267, 268, 271, 278, 291, 295, 298, 317, 338, 346, 346, 347, 351, 360, 361, 366, 376, 393, 398, 409, 450, 502, 524, 525, 583, 617, 617, 670, 698, 707, 732, 746, 1083, 1085, 1088, 1096], "ζ = 1/4*": [44, 46, 54, 66, 81, 97, 101, 108, 111, 116, 129, 135, 142, 150, 155, 168, 180, 186, 187, 200, 206, 215, 233, 238, 263, 269, 273, 280, 291, 296, 304, 315, 334, 339, 342, 346, 350, 357, 359, 367, 373, 388, 404, 419, 451, 502, 520, 536, 583, 611, 618, 656, 701, 707, 728, 745, 1083, 1084, 1088, 1095], "ζ = 1/2": [71, 82, 88, 90, 98, 98, 106, 106, 113, 116, 129, 131, 140, 150, 156, 156, 172, 179, 192, 201, 210, 210, 234, 236, 263, 272, 273, 279, 292, 296, 309, 313, 323, 329, 343, 346, 351, 358, 359, 362, 373, 385, 408, 424, 451, 501, 521, 542, 584, 605, 621, 640, 702, 706, 726, 746, 1084, 1084, 1089, 1094]}, "(ζ, ζ, 0)": {"ζ = 0": [0, 0, 0, 21, 65, 89, 97, 97, 107, 108, 136, 139, 147, 150, 152, 177, 181, 188, 192, 196, 212, 215, 233, 236, 267, 268, 271, 278, 291, 295, 298, 317, 338, 346, 346, 347, 351, 360, 361, 366, 376, 393, 398, 409, 450, 502, 524, 525, 583, 617, 617, 670, 698, 707, 732, 746, 1083, 1085, 1088, 1096], "ζ = 1/4": [48, 56, 70, 87, 92, 98, 106, 109, 117, 123, 128, 139, 140, 148, 159, 164, 180, 183, 190, 200, 213, 214, 231, 236, 263, 270, 273, 281, 290, 296, 304, 313, 332, 334, 335, 342, 348, 353, 359, 363, 373, 397, 400, 427, 451, 505, 523, 542, 584, 608, 617, 638, 703, 709, 722, 748, 1085, 1085, 1087, 1095], "ζ = 1/2": [68, 68, 82, 82, 97, 100, 100, 103, 132, 135, 135, 143, 157, 157, 164, 171, 184, 187, 187, 196, 222, 222, 226, 233, 266, 273, 278, 278, 293, 295, 304, 304, 322, 322, 323, 332, 343, 356, 356, 360, 373, 402, 402, 440, 451, 518, 518, 556, 598, 598, 601, 606, 711, 711, 711, 748, 1084, 1087, 1087, 1095]}, "(0, 0, ζ)": {"ζ = 0": [0, 0, 0, 21, 73, 90, 97, 97, 107, 108, 136, 136, 147, 147, 153, 177, 181, 188, 192, 192, 215, 218, 233, 233, 267, 267, 278, 284, 291, 291, 295, 317, 346, 346, 346, 346, 351, 360, 360, 366, 376, 393, 393, 409, 471, 502, 502, 525, 617, 617, 617, 625, 707, 732, 732, 742, 1083, 1088, 1088, 1089], "ζ = 1/4*": [25, 27, 31, 45, 69, 88, 91, 98, 100, 114, 121, 132, 150, 153, 155, 174, 181, 184, 193, 198, 218, 218, 230, 230, 263, 275, 278, 280, 289, 293, 299, 317, 344, 346, 346, 347, 354, 360, 361, 367, 376, 387, 399, 408, 474, 491, 512, 524, 615, 616, 621, 625, 709, 723, 740, 743, 1083, 1086, 1089, 1090], "ζ = 1/2": [38, 38, 49, 49, 83, 83, 95, 95, 96, 96, 122, 122, 152, 152, 165, 165, 181, 181, 199, 199, 221, 221, 224, 224, 272, 272, 277, 277, 290, 290, 311, 311, 343, 343, 347, 347, 358, 358, 365, 365, 380, 380, 404, 404, 481, 481, 520, 520, 615, 615, 624, 624, 715, 715, 744, 744, 1085, 1085, 1089, 1089]}}, "density_of_states": {"bin_width_cm-1": 100, "percent_of_modes": [10, 23, 18, 20, 6, 6, 5, 7, 0, 0, 7]}, "mean_frequency_cm-1": 363, "mean_frequency_by_element_cm-1": {"Cr": 381, "O": 456, "F": 326}, "debye_temperature_of_the_mean_frequency_K": 697, "widest_gap_cm-1": 335, "branch_groups": [{"branches": 24, "range_cm-1": [0, 238], "kinetic_energy_percent": {"F": 59, "Cr": 22, "O": 19}}, {"branches": 20, "range_cm-1": [262, 440], "kinetic_energy_percent": {"F": 64, "O": 21, "Cr": 15}}, {"branches": 4, "range_cm-1": [450, 556], "kinetic_energy_percent": {"F": 82, "Cr": 17}}, {"branches": 4, "range_cm-1": [583, 670], "kinetic_energy_percent": {"F": 72, "Cr": 27}}, {"branches": 4, "range_cm-1": [698, 748], "kinetic_energy_percent": {"F": 70, "Cr": 29}}, {"branches": 4, "range_cm-1": [1083, 1096], "kinetic_energy_percent": {"O": 76, "Cr": 24}}], "zero_point_energy_meV_per_atom": 67.5, "vibrational_free_energy_meV_per_atom": {"50 K": 67, "100 K": 65, "200 K": 55, "298 K": 37, "600 K": -55, "1000 K": -231}, "vibrational_entropy_J_per_K_mol_atoms": {"50 K": 1.7, "100 K": 5.8, "200 K": 14.3, "298 K": 21.2, "600 K": 36.0, "1000 K": 48.1}, "isochoric_heat_capacity_J_per_K_mol_atoms": {"50 K": 3.5, "100 K": 8.8, "200 K": 15.6, "298 K": 19.1, "600 K": 22.9, "1000 K": 24.1}, "isochoric_specific_heat_at_298_K_J_per_g_K": 0.762, "mean_on_site_force_constant_N_per_m": {"Cr": 713, "O": 332, "F": 159}, "rms_displacement_along_one_axis_at_298_K_Å": null, "rms_displacement_along_one_axis_at_0_K_Å": null, "rms_displacement_by_axis_at_298_K_Å": null}, "ground_state": {"method": "r²SCAN+U", "program": "dft", "energy_above_hull_meV_per_atom": 165, "magnetic_order": "ferromagnetic"}, "notes_on_the_results": {"notes": ["The zone's boundary is listed only where a wave doubles the cell. The softest mode there has 43% of its kinetic energy on F, 35% on Cr and 22% on O, and moves the atoms mostly perpendicular to c.", "A mode at Γ or on the zone's boundary is too soft, beside the calculation's noise, to be sure of its frequency or that it's real, so the displacements are unsettled and may be far off, and the sums at 50 to 200 K are less sure than the rest.", "The forces are those of its calculated ferromagnetic order at 0 K."]}, "run_times": {"this_property": ["r²SCAN+U single point, 76 runs (spin-polarised): from 20 s (20 atoms, 128 k-points) to 1.7 min (40 atoms, 64 k-points) on 16 vCPUs (AMD EPYC), summing to 83 min.", "r²SCAN+U single point, 120 runs (spin-polarised): from 42 s (40 atoms, 64 k-points) to 9.4 min (80 atoms, 32 k-points) on 16 vCPUs, summing to 3.6 h.", "PBEsol+U single point, 5 runs (20 atoms, spin-polarised): from 16 s (36 k-points, light settings) to 47 s (150 k-points) on 4 vCPUs (AMD EPYC), summing to 2.4 min.", "PBEsol+U search for the lowest filling of the orbitals, 2 runs (20 atoms, 18 k-points, spin-polarised, light settings): 11 to 42 s each on 4 vCPUs (AMD EPYC).", "PBEsol+U relaxation (20 atoms, 75 k-points, spin-polarised, 7 steps): 26 s on 16 vCPUs (AMD EPYC).", "PBEsol+U single point with band energies, 2 runs (20 atoms, 150 k-points, spin-polarised): 17 s (bands at 18 k-points) and 24 s (bands at 56 k-points) on 16 vCPUs (AMD EPYC).", "PBEsol+U DFPT permittivity and Born charges with their ground state (20 atoms, 75 k-points, 144-point k-mesh for the field's response in a reduced basis, spin-polarised): 2.9 min on 16 vCPUs (AMD EPYC).", "phonopy, phonon spectrum and thermal properties from given force constants (20 atoms): 5 s on 4 vCPUs (AMD EPYC).", "phonopy, phonon density of states from given force constants (20 atoms): 3 s on 4 vCPUs (AMD EPYC).", "phonopy, phonon dispersion from given force constants (20 atoms): 2 s on 4 vCPUs (AMD EPYC).", "Together these used 81 vCPU-hours."]}}